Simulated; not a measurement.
{"material": "VAu₂ on AlGaN₂(000-1)", "family": "contacts to nitride semiconductors", "design": {"semiconductor": "AlGaN2", "face": "(000-1)", "contact": "VAu2"}, "name": "VAu₂ on AlGaN₂(000-1)", "semiconductor": "AlGaN2", "semiconductor_face": "(000-1)", "contact": "VAu2", "contact_structure": "relaxed from COD 1510476", "contact_space_group": "Cmcm", "spin": "none, so any magnetic order is left out", "terminating_element": null, "segregated_element": null, "method": "Periodic cells of alternating semiconductor and contact, each with two interfaces and its own orientation of the contact, which takes the strain. The learned potential PET-MAD chose each cell's endings and arrangement. Our DFT code then relaxed all but the semiconductor's middle in r²SCAN (PAW, 480 eV). A barrier joins r²SCAN's Fermi level to the bulk's HSE06 band edges through the electrostatic potential in that middle, with spin–orbit coupling in the valence edge. It is the named face's, and the interface energy is the mean of that face's and the opposite one's. The interface energy is against the bulk semiconductor and the strained contact, whose strain energy is the learned potential's, at the chemical potentials given, which are in the middle of any range that is left free, and against the pure element for any added atoms. That with no reservoir has each cell at the potentials that favour it least, of those that the two crystals allow with the difference between the two mixed elements held as given. A relaxation has settled once its forces are under 0.12 eV/Å and the next step promises under 0.03 eV, or once they are under 0.35 eV/Å and two steps have gained under 0.03 eV.", "check_against_measurements": {"summary": "This method failed its comparison with measurements on such contacts. Against published electron barriers of 13 contacts on GaN and AlN, it was 1.16 eV off (root mean square), though studies of n-type and p-type layers differ by more than that among themselves. Within one study, the difference between two contacts was 1.00 eV off, which is worse than the 0.42 eV of predicting none. AlGaN₂, BN, most compounds and interface energies are unchecked. That comparison came before the search was made to favour stoichiometric faces, and a rerun of most of its cases was still worse than predicting none. The calculated gaps of GaN and AlN are 3.15 and 5.61 eV, against a measured 3.43 (Liu et al., MRS Proceedings) and 6.02 (Physical Review B 82, 075208, 2010). So these values are this method's, and aren't known to be a real contact's.", "properties": {}}, "notes": ["with one cell, the barrier is that of the arrangement found, and another search could give a different one", "across this face the ordered alloy is a stack of pure planes, and each face is tried with only three of its four endings, so which parent compound's layer the contact meets, and a surplus of up to a plane, needn't be a preference", "on this polar face the barrier is rough, as the potential's slope in the semiconductor's middle is followed in a straight line to the face", "every interface is clean and at 0 K; the search lets the outer 3 to 4 Å of each crystal mix, which for a reactive metal can take up most or all of the contact, as that may be only 11 Å thick", "the search is short and can miss the lowest arrangement, and the barriers have no image lowering or band bending", "the k-mesh is shifted to leave out the zone's centre, so states at a band's very edge aren't sampled; a negative barrier means that the Fermi level lies in the band, and its size is rough", "VASP supplied the band edges' small steps from the k-mesh to the true extrema, and the spin–orbit shift", "the two mixed elements' chemical potentials differ as the energies of formation of AlN and GaN do, or as nearly as the contact allows", "in choosing the cells, any more or less N than a stoichiometric face has was priced at whichever end of the semiconductor's range of chemical potentials favours it least", "AlGaN₂ is an ordered crystal, which stands for the alloy with equal parts", "the search could add or remove outer atoms, so the element that meets the contact needn't be the one that usually ends this face"], "electron_barrier_eV": 2.6, "hole_barrier_eV": 1.59, "hse06_band_gap_eV": 4.18, "interface_energy_J_per_m2": 1.58, "interface_energy_with_no_reservoir_J_per_m2": 1.58, "values_are": "means over the cells", "cells_without_a_result": 0, "barrier_standard_error_eV": 0.27, "barrier_standard_error_is": "from the 0.27 eV by which such a contact's cells usually scatter", "chemical_potentials_against_the_elements_eV": {"Al": -2.6, "Ga": -0.65, "N": -0.65, "V": 0.02, "Au": 0.02}, "cells": [{"contact_face": "(001)", "contact_strains_percent": [-1.0, -1.6], "area_angstrom2": 60.0, "formula": "Al35Au36Ga28N63V16", "electron_barrier_eV": 2.6, "hole_barrier_eV": 1.59, "interface_energy_J_per_m2": 1.58, "rough_electron_barrier_at_the_opposite_face_eV": 1.46, "k_mesh": [4, 4, 1], "largest_force_eV_per_angstrom": 0.119, "relaxation_settled": true, "thickest_mixed_layer_angstrom": 0.0, "contact_atoms": 52, "contact_atoms_over_3.6_angstrom_from_the_semiconductors": 36, "structure_from_the_learned_potential": {"lattice_angstrom": [[6.291, 5.448, 0.0], [-7.864, 2.724, 0.0], [0.079, -3.983, 37.659]], "species": ["V", "V", "V", "Au", "Au", "Au", "Au", "Au", "Au", "V", "Au", "Au", "Au", "Au", "Au", "Au", "Au", "V", "N", "Al", "Al", "Al", "Al", "Al", "Al", "N", "N", "N", "N", "N", "N", "Al", "Ga", "Ga", "Ga", "Ga", "Ga", "Ga", "N", "N", "N", "N", "N", "N", "N", "Ga", "Al", "Al", "Al", "Al", "Al", "Al", "Al", "N", "N", "N", "N", "N", "N", "N", "Ga", "Ga", "Ga", "Ga", "Ga", "Ga", "Ga", "N", "N", "N", "N", "N", "N", "N", "Al", "Al", "Al", "Al", "Al", "Al", "Al", "N", "N", "N", "N", "N", "N", "N", "Ga", "Ga", "Ga", "Ga", "Ga", "Ga", "Ga", "N", "N", "N", "N", "N", "N", "N", "Al", "Al", "Al", "Al", "Al", "Al", "Al", "N", "N", "N", "N", "N", "N", "N", "Ga", "Ga", "Ga", "Ga", "Ga", "Ga", "Ga", "N", "N", "N", "N", "N", "N", "N", "Al", "Al", "Al", "Al", "Al", "Al", "Al", "N", "N", "N", "N", "N", "N", "N", "V", "Au", "V", "Au", "Au", "Au", "Au", "Au", "Au", "Au", "Au", "Au", "Au", "V", "V", "V", "Au", "Au", "Au", "Au", "Au", "Au", "V", "V", "V", "V", "V", "V", "Au", "Au", "Au", "Au", "Au", "Au"], "cartesian_positions_angstrom": [[-0.842, 4.582, -15.6], [-5.531, 3.65, -15.883], [3.877, 5.511, -15.532], [-1.406, 7.334, -15.517], [-3.538, 5.548, -15.516], [-2.979, 2.839, -15.454], [1.219, 6.469, -15.426], [1.725, 3.734, -15.558], [-0.341, 1.895, -15.519], [4.63, 4.598, -13.489], [-0.471, 6.187, -12.938], [-4.742, 2.704, -12.979], [-2.042, 1.9, -12.886], [2.398, 2.677, -12.927], [2.225, 5.374, -12.888], [-2.708, 4.678, -12.9], [0.386, 0.727, -12.882], [-0.124, 3.666, -13.51], [0.0, 3.63, -10.014], [0.004, 5.476, -10.526], [-1.598, 2.705, -10.506], [1.6, 2.712, -10.51], [-3.134, 5.429, -10.484], [3.132, 5.45, -10.48], [0.011, 0.013, -10.469], [-1.577, 6.365, -9.915], [3.164, 3.63, -9.914], [-1.579, 0.892, -9.896], [1.568, 6.36, -9.888], [-3.143, 3.625, -9.88], [-6.286, 3.639, -9.88], [-4.719, 2.729, -10.435], [-1.574, 6.358, -7.921], [3.153, 3.632, -7.92], [-1.574, 0.902, -7.912], [1.571, 6.354, -7.904], [-3.143, 3.63, -7.9], [-6.29, 3.634, -7.899], [-4.718, 2.722, -7.273], [-0.004, 5.439, -7.297], [-3.144, 5.448, -7.279], [-1.562, 2.724, -7.294], [3.144, 5.445, -7.278], [6.291, 5.445, -7.278], [1.57, 2.733, -7.296], [0.001, 3.631, -7.956], [-4.716, 2.724, -5.366], [-3.144, 5.448, -5.37], [-1.566, 2.724, -5.377], [-0.001, 5.443, -5.379], [0.001, -0.002, -5.37], [1.572, 2.728, -5.378], [3.146, 5.447, -5.37], [-6.291, 3.634, -4.821], [3.146, 3.631, -4.818], [-3.141, 3.63, -4.82], [-1.571, 6.354, -4.818], [-1.572, 0.907, -4.819], [0.001, 3.631, -4.82], [1.57, 6.353, -4.82], [-6.291, 3.632, -2.846], [3.145, 3.632, -2.846], [-3.145, 3.632, -2.846], [-1.573, 6.356, -2.846], [-1.573, 0.908, -2.846], [0.0, 3.632, -2.846], [1.573, 6.356, -2.846], [-4.718, 2.724, -2.178], [-3.145, 5.448, -2.178], [-1.573, 2.724, -2.178], [0.0, 5.448, -2.178], [0.0, 0.0, -2.178], [1.573, 2.724, -2.178], [3.145, 5.448, -2.178], [-4.718, 2.724, -0.286], [-3.145, 5.448, -0.286], [-1.573, 2.724, -0.286], [0.0, 5.448, -0.286], [0.0, 0.0, -0.286], [1.573, 2.724, -0.286], [3.145, 5.448, -0.286], [-6.291, 3.632, 0.286], [3.145, 3.632, 0.286], [-3.145, 3.632, 0.286], [-1.573, 6.356, 0.286], [-1.573, 0.908, 0.286], [0.0, 3.632, 0.286], [1.573, 6.356, 0.286], [-6.291, 3.632, 2.252], [3.145, 3.632, 2.252], [-3.145, 3.632, 2.252], [-1.573, 6.356, 2.252], [-1.573, 0.908, 2.252], [0.0, 3.632, 2.252], [1.573, 6.356, 2.252], [-4.718, 2.724, 2.919], [-3.145, 5.448, 2.919], [-1.573, 2.724, 2.919], [0.0, 5.448, 2.919], [0.0, 0.0, 2.919], [1.573, 2.724, 2.919], [3.145, 5.448, 2.919], [-4.717, 2.724, 4.816], [-3.145, 5.447, 4.813], [-1.572, 2.727, 4.813], [0.003, 5.446, 4.813], [0.003, 0.001, 4.811], [1.573, 2.724, 4.819], [3.145, 5.448, 4.812], [-6.291, 3.629, 5.39], [3.148, 3.634, 5.387], [-3.145, 3.632, 5.389], [-1.571, 6.356, 5.381], [-1.572, 0.908, 5.381], [-0.003, 3.632, 5.393], [1.572, 6.354, 5.391], [-1.577, 0.911, 7.336], [-1.572, 6.352, 7.335], [1.568, 6.364, 7.357], [3.149, 3.64, 7.351], [-3.147, 3.624, 7.356], [-6.278, 3.632, 7.357], [-0.004, 3.629, 7.361], [1.579, 2.728, 7.995], [-3.136, 5.451, 8.005], [6.28, 5.442, 8.005], [3.15, 5.462, 8.014], [-0.011, 5.454, 8.02], [-4.714, 2.722, 8.022], [-1.577, 2.708, 8.021], [-7.813, 2.744, 9.876], [1.575, 2.708, 9.902], [-3.17, 5.414, 9.892], [3.114, 5.457, 9.906], [0.03, 5.432, 9.917], [-1.593, 2.747, 9.923], [-4.704, 2.729, 9.95], [-0.001, 3.615, 10.361], [3.144, 3.645, 10.364], [-6.274, 3.633, 10.388], [-3.14, 3.637, 10.439], [1.567, 6.356, 10.441], [-1.573, 6.368, 10.529], [-1.555, 0.894, 10.548], [-1.766, 6.61, 12.363], [-0.063, 3.432, 12.462], [-1.267, 0.554, 12.365], [3.339, 3.918, 12.484], [1.263, 6.212, 12.627], [-6.558, 3.506, 12.63], [-2.984, 4.056, 12.659], [-2.129, 1.764, 14.581], [-4.73, 2.672, 14.732], [-0.54, 6.225, 14.777], [2.546, 2.618, 14.831], [4.697, 4.462, 14.801], [-0.058, 3.534, 15.051], [0.478, 0.896, 15.1], [-2.637, 4.512, 15.171], [2.118, 5.449, 15.124], [-4.199, 4.022, 17.335], [5.227, 5.854, 17.301], [0.558, 4.945, 17.36], [-1.641, 3.126, 17.356], [-0.045, 7.685, 17.256], [3.129, 4.04, 17.317], [2.588, 6.701, 16.94], [-2.118, 5.841, 17.111], [1.036, 2.157, 17.18], [-3.063, 3.226, 19.928], [0.095, -0.427, 19.868], [1.651, 4.153, 20.014], [-2.479, 0.472, 19.698], [-0.956, 5.008, 19.647], [2.23, 1.374, 19.717], [-5.063, 1.377, 19.576], [4.342, 3.175, 19.691], [-0.354, 2.253, 19.677]]}, "structure_relaxed_in_r2scan": {"lattice_angstrom": [[6.291, 5.448, 0.0], [-7.864, 2.724, 0.0], [0.27, -3.937, 37.549]], "species": ["V", "V", "V", "Au", "Au", "Au", "Au", "Au", "Au", "V", "Au", "Au", "Au", "Au", "Au", "Au", "Au", "V", "N", "Al", "Al", "Al", "Al", "Al", "Al", "N", "N", "N", "N", "N", "N", "Al", "Ga", "Ga", "Ga", "Ga", "Ga", "Ga", "N", "N", "N", "N", "N", "N", "N", "Ga", "Al", "Al", "Al", "Al", "Al", "Al", "Al", "N", "N", "N", "N", "N", "N", "N", "Ga", "Ga", "Ga", "Ga", "Ga", "Ga", "Ga", "N", "N", "N", "N", "N", "N", "N", "Al", "Al", "Al", "Al", "Al", "Al", "Al", "N", "N", "N", "N", "N", "N", "N", "Ga", "Ga", "Ga", "Ga", "Ga", "Ga", "Ga", "N", "N", "N", "N", "N", "N", "N", "Al", "Al", "Al", "Al", "Al", "Al", "Al", "N", "N", "N", "N", "N", "N", "N", "Ga", "Ga", "Ga", "Ga", "Ga", "Ga", "Ga", "N", "N", "N", "N", "N", "N", "N", "Al", "Al", "Al", "Al", "Al", "Al", "Al", "N", "N", "N", "N", "N", "N", "N", "V", "Au", "V", "Au", "Au", "Au", "Au", "Au", "Au", "Au", "Au", "Au", "Au", "V", "V", "V", "Au", "Au", "Au", "Au", "Au", "Au", "V", "V", "V", "V", "V", "V", "Au", "Au", "Au", "Au", "Au", "Au"], "cartesian_positions_angstrom": [[-0.87, 4.646, -15.524], [-5.583, 3.716, -15.803], [3.825, 5.579, -15.575], [-1.424, 7.413, -15.508], [-3.561, 5.605, -15.486], [-3.019, 2.899, -15.483], [1.19, 6.539, -15.429], [1.714, 3.808, -15.484], [-0.387, 1.963, -15.461], [4.706, 4.596, -13.487], [-0.407, 6.215, -12.944], [-4.662, 2.692, -12.956], [-1.976, 1.907, -12.929], [2.483, 2.672, -12.91], [2.302, 5.365, -12.899], [-2.635, 4.678, -12.908], [0.461, 0.731, -12.88], [-0.047, 3.684, -13.412], [0.002, 3.629, -10.011], [-0.002, 5.478, -10.534], [-1.6, 2.705, -10.534], [1.6, 2.702, -10.528], [-3.139, 5.42, -10.499], [3.129, 5.447, -10.483], [0.013, 0.01, -10.482], [-1.585, 6.361, -9.906], [3.162, 3.628, -9.905], [-1.578, 0.891, -9.899], [1.563, 6.358, -9.88], [-3.146, 3.615, -9.876], [-6.284, 3.635, -9.868], [-4.724, 2.725, -10.442], [-1.579, 6.355, -7.938], [3.151, 3.629, -7.936], [-1.574, 0.9, -7.933], [1.569, 6.352, -7.919], [-3.143, 3.626, -7.919], [-6.29, 3.633, -7.913], [-4.718, 2.72, -7.263], [-0.008, 5.434, -7.291], [-3.146, 5.444, -7.27], [-1.559, 2.722, -7.289], [3.144, 5.444, -7.272], [6.29, 5.443, -7.271], [1.566, 2.734, -7.288], [0.0, 3.629, -7.983], [-4.718, 2.722, -5.371], [-3.146, 5.446, -5.376], [-1.567, 2.723, -5.385], [-0.003, 5.441, -5.386], [-0.001, -0.002, -5.376], [1.569, 2.728, -5.384], [3.145, 5.446, -5.376], [-6.292, 3.634, -4.813], [3.144, 3.63, -4.811], [-3.142, 3.629, -4.812], [-1.572, 6.354, -4.811], [-1.573, 0.908, -4.812], [-0.0, 3.631, -4.811], [1.569, 6.352, -4.813], [-6.291, 3.632, -2.846], [3.145, 3.632, -2.846], [-3.145, 3.632, -2.846], [-1.573, 6.356, -2.846], [-1.573, 0.908, -2.846], [0.0, 3.632, -2.846], [1.573, 6.356, -2.846], [-4.718, 2.724, -2.178], [-3.145, 5.448, -2.178], [-1.573, 2.724, -2.178], [0.0, 5.448, -2.178], [0.0, 0.0, -2.178], [1.573, 2.724, -2.178], [3.145, 5.448, -2.178], [-4.718, 2.724, -0.286], [-3.145, 5.448, -0.286], [-1.573, 2.724, -0.286], [0.0, 5.448, -0.286], [0.0, 0.0, -0.286], [1.573, 2.724, -0.286], [3.145, 5.448, -0.286], [-6.291, 3.632, 0.286], [3.145, 3.632, 0.286], [-3.145, 3.632, 0.286], [-1.573, 6.356, 0.286], [-1.573, 0.908, 0.286], [0.0, 3.632, 0.286], [1.573, 6.356, 0.286], [-6.291, 3.632, 2.252], [3.145, 3.632, 2.252], [-3.145, 3.632, 2.252], [-1.573, 6.356, 2.252], [-1.573, 0.908, 2.252], [0.0, 3.632, 2.252], [1.573, 6.356, 2.252], [-4.718, 2.724, 2.919], [-3.145, 5.448, 2.919], [-1.573, 2.724, 2.919], [0.0, 5.448, 2.919], [0.0, 0.0, 2.919], [1.573, 2.724, 2.919], [3.145, 5.448, 2.919], [-4.73, 2.725, 4.821], [-3.159, 5.448, 4.817], [-1.586, 2.728, 4.817], [-0.011, 5.447, 4.818], [-0.01, 0.002, 4.815], [1.56, 2.726, 4.822], [3.131, 5.449, 4.817], [-6.305, 3.633, 5.385], [3.134, 3.635, 5.385], [-3.158, 3.635, 5.386], [-1.586, 6.358, 5.379], [-1.586, 0.909, 5.376], [-0.016, 3.633, 5.389], [1.557, 6.355, 5.386], [-1.604, 0.911, 7.334], [-1.602, 6.353, 7.338], [1.538, 6.364, 7.36], [3.121, 3.641, 7.355], [-3.174, 3.631, 7.361], [-6.306, 3.64, 7.358], [-0.033, 3.626, 7.363], [1.55, 2.733, 7.998], [-3.166, 5.457, 8.01], [6.255, 5.445, 7.996], [3.121, 5.464, 8.004], [-0.043, 5.448, 8.014], [-4.744, 2.726, 8.005], [-1.608, 2.707, 8.014], [-7.838, 2.754, 9.868], [1.538, 2.719, 9.917], [-3.222, 5.425, 9.91], [3.07, 5.449, 9.898], [-0.012, 5.421, 9.916], [-1.64, 2.753, 9.921], [-4.742, 2.739, 9.938], [-0.052, 3.608, 10.384], [3.101, 3.656, 10.398], [-6.306, 3.643, 10.391], [-3.184, 3.645, 10.435], [1.521, 6.362, 10.4], [-1.607, 6.377, 10.529], [-1.591, 0.885, 10.534], [-1.701, 6.637, 12.355], [-0.369, 3.265, 12.474], [-1.326, 0.558, 12.342], [3.217, 4.103, 12.528], [1.18, 6.173, 12.55], [-6.546, 3.506, 12.644], [-3.123, 4.274, 12.646], [-1.954, 1.747, 14.595], [-4.574, 2.564, 14.656], [-0.43, 6.175, 14.755], [2.7, 2.498, 14.746], [4.831, 4.414, 14.786], [0.142, 3.499, 15.02], [0.604, 0.83, 15.173], [-2.464, 4.437, 15.153], [2.25, 5.378, 14.987], [-4.059, 3.991, 17.27], [5.396, 5.801, 17.332], [0.708, 4.93, 17.31], [-1.499, 3.082, 17.305], [0.12, 7.631, 17.217], [3.272, 4.024, 17.186], [2.755, 6.662, 16.878], [-1.994, 5.787, 17.009], [1.176, 2.104, 17.057], [-2.91, 3.299, 19.84], [0.24, -0.334, 19.893], [1.801, 4.216, 19.864], [-2.355, 0.541, 19.631], [-0.807, 5.063, 19.593], [2.373, 1.427, 19.625], [-4.925, 1.434, 19.556], [4.494, 3.253, 19.573], [-0.195, 2.317, 19.606]]}}], "run_times": ["structure search with the learned potential PET-MAD (178 atoms): 836 s on 16 vCPUs (AMD EPYC).", "r²SCAN relaxation in our DFT code (178 atoms): 577 s on 16 vCPUs (AMD EPYC).", "r²SCAN single point in our DFT code (178 atoms): 1,942 s on 16 vCPUs (AMD EPYC)."]}